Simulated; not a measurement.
{"formula": "La2SiBr2", "space_group": "P-3m1", "property": "refractive index and optical absorption", "method": {"name": "r²SCAN+rVV10 by independent particles, moved to HSE06's gap, without excitons, local fields, phonons or spin–orbit coupling", "program": "dft", "known_error": "In our tests on 54 crystals with direct gaps over 1.2 eV, it missed the refractive index measured below the gap by 3% on average, while Abbe numbers were about a quarter too high, and absorption near the edge was often only half the measured."}, "notes": ["Local fields would lower the index and the absorption most for light polarised perpendicular to its layers. In our tests on four layered semiconductors, that index less the one within the layers was 0.2 to 0.6 too high, so a large birefringence may be half the real one, and a small one many times too small or of the wrong sign. r²SCAN+rVV10 misplaces the f levels of La, so the transitions from or to them are unreliable."], "caution": "Some of these results are doubtful; see the notes after them.", "values": {"refractive_index_at_long_wavelengths": 3.39, "electronic_permittivity": 11.5, "refractive_index_at_589_nm": 2.42, "refractive_index_at_589_nm_by_polarisation": {"across c": 2.08, "along c": 3.06}, "birefringence_at_long_wavelengths": 0.907, "birefringence_at_589_nm": 0.983, "abbe_number": null, "onset_of_direct_absorption_at_1_per_μm_eV": 0.73, "onset_above_band_gap_eV": 0.13, "onset_of_direct_absorption_at_10_per_μm_eV": 0.84, "direct_absorption_at_589_nm_per_μm": 29, "efficiency_of_an_ideal_solar_cell_0.5_μm_thick_by_direct_absorption_percent": 18.0}, "structure": {"cell": {"a": 4.404, "c": 9.881}, "sites": [["La", "2d", "1/3", "2/3", 0.1724], ["Si", "1a", 0, 0, 0], ["Br", "2d", "1/3", "2/3", 0.6494]], "relaxed_in": "r²SCAN+rVV10", "starting_structure": "a calculated one, made by putting other elements into a structure from the Materials Project or the Crystallography Open Database and relaxing it with the learned potential PET-OMat"}, "ground_state": {"method": "r²SCAN+rVV10", "program": "dft", "energy_above_hull_meV_per_atom": 21, "magnetic_order": "none"}, "notes_on_the_results": {"notes": ["Every transition is moved up by 0.21 eV, which makes the least direct gap 0.73 eV, as in HSE06. The band gap in HSE06 is 0.60 eV, and without phonons nothing is absorbed between the two.", "The transition across r²SCAN+rVV10's least direct gap, at M, is weak: its Kane energy 2|p|²/m is 0.91 eV, as a mean over polarisations (1.4 across c and 0.00 along c). No transition at that point up to 3.0 eV higher has a mean Kane energy of 1 eV.", "Some polarisation reaches 1 per μm at 0.73 eV, and at 1.06 eV all of them do, a spread of 0.33 eV. By axis, it is first reached at 0.73 eV across c and 1.06 eV along c.", "Up to 8 eV, the mean ε₂, smoothed by 0.1 eV, has peaks of 12 at 1.0 eV, 5.5 at 3.0 eV, 7.2 at 4.7 eV and 6.8 at 7.0 eV.", "Light of 589 nm lies above the direct gap, so the index there is the real part of a complex one, which we haven't tested and which can change fast with the wavelength. The mean index doesn't rise from 656 nm to 486, where it is 2.64 and 2.27, so it has no Abbe number.", "Sunlight (AM1.5G) offers 62.1 mA/cm² above the band gap of 0.60 eV, of which a film 500 nm thick on a mirror, with no reflection at its front, absorbs 58.8 by direct transitions. With only the radiative loss of a perfect absorber with that gap, a film's efficiency would be 18.0%.", "Where absorption is strong near so narrow a direct gap, a small error in that gap changes the index greatly, even at long wavelengths. So the index, the permittivity and any birefringence may be far off.", "The onsets share the error of HSE06's gap. In our tests on 27 semiconductors to which it gave under 1 eV, HSE06 missed the measured gap by 0.2 eV on average.", "The remaining notes are on the crystal's structure and ground state.", "In r²SCAN+rVV10, a gap as narrow as this crystal's is often half the real one, or less."]}, "run_times": {"this_property": ["HSE06 single point with band energies (5 atoms, 108 k-points, bands at 5 k-points): 15 s on 16 vCPUs (AMD EPYC).", "r²SCAN+rVV10 single point with independent-particle optics (5 atoms, 243 k-points, 74 bands, k·p interpolation between the k-points): 21 s on 4 vCPUs (Intel Xeon).", "r²SCAN+rVV10 single point with independent-particle optics (5 atoms, 243 k-points, 1 k-point for the optics, 33 empty bands): 12 s on 4 vCPUs (Intel Xeon).", "Together these used 6.2 vCPU-minutes."]}}